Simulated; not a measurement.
{"formula": "K2BiGaI6", "space_group": "R3", "property": "Bader charges", "method": {"name": "r²SCAN+rVV10, with Bader's analysis of the density", "program": "our DFT code", "known_error": "In our tests on over 100 crystals, our DFT code's and VASP's mean charges of an element differed by 0.01 e in the median, and by about 0.3 e at most, in perchlorates, where our DFT code's match a calculation with all the electrons."}, "notes": ["A Bader charge is not an oxidation state: in a salt it's usually smaller, and in an alloy it also counts how the atoms share the space.", "Our own script averages the atoms' charges, and gives any maximum of the density on a bond between two like atoms of a non-metal or metalloid to those atoms.", "The values leave out spin–orbit coupling.", "The remaining notes are on the crystal's structure and ground state.", "The ground state's two gaps alone don't show whether spin–orbit coupling has inverted the bands.", "Without spin–orbit coupling, the gap in r²SCAN+rVV10 of a compound of Pb, Bi or Po can be far wider than the real one, as it is in PbTe and Bi₂Te₃.", "With spin–orbit coupling a gap in r²SCAN+rVV10 is usually too narrow, unless the bands are inverted, so it needn't be nearer the real one than the gap without."], "values": {"mean_charges_e": {"K": 0.85, "Bi": 1.17, "Ga": 0.59, "I": -0.58}, "mean_basin_volumes_Å3": {"K": 23.6, "Bi": 24.7, "Ga": 22.5, "I": 54.0}}, "structure": {"cell": {"a": 8.43, "c": 21.104}, "sites": [["K", "3a", 0, 0, 0], ["K", "3a", 0, 0, 0.4925], ["Bi", "3a", 0, 0, 0.7057], ["Ga", "3a", 0, 0, 0.2098], ["I", "9b", 0.002, 0.4039, 0.4532], ["I", "9b", 0.0701, 0.724, 0.2853]], "relaxed_in": "r²SCAN+rVV10", "starting_structure": "a calculated one from the Alexandria database"}, "ground_state": {"method": "r²SCAN+rVV10", "program": "our DFT code", "energy_above_hull_meV_per_atom": 78, "magnetic_order": "none"}, "notes_on_the_results": {"notes": ["The basins leave out 3% of the cell, where the density is under 0.001 electrons per bohr³."]}, "run_times": {"this_property": ["Our DFT code, r²SCAN+rVV10 single point with Bader charges (10 atoms, 98 k-points): 46 s on 4 vCPUs (Intel Xeon)."]}}